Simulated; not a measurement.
{"formula": "Rb4AuBr3", "space_group": "Cmmm", "property": "spin–orbit splittings at the band edges", "method": {"name": "r²SCAN with spin–orbit coupling", "program": "dft", "known_error": "In our tests on 11 semiconductors with no atom heavier than tellurium, r²SCAN's split-off energies were typically 5% under the measured ones (in Carrier and Wei, arXiv:cond-mat/0403409), while its gaps are usually too narrow, and its spin splittings have had only one test against measurement (Sakano et al., arXiv:1205.3005)."}, "notes": ["The bands, and so the gap, were made self-consistent with spin–orbit coupling, with no atom moved.", "The crystal has an inversion, which with time reversal keeps every level twofold, so no band's spins are split.", "Coordinates of k are in the reciprocal axes of the conventional cell.", "The remaining notes are on the crystal's structure and ground state.", "In our tests on compounds of Rh, Ir, Pd, Pt or Au with oxygen or a halogen, the gap in r²SCAN+rVV10 was typically 30 to 50% narrower than HSE06's, which may itself be too wide."], "structure": {"cell": {"a": 9.71, "b": 13.702, "c": 4.833}, "sites": [["Rb", "4g", 0.2483, 0, 0], ["Rb", "4j", 0, 0.2494, 0.5], ["Au", "2c", 0.5, 0, 0.5], ["Br", "2d", 0, 0, 0.5], ["Br", "4e", 0.25, 0.25, 0]], "relaxed_in": "r²SCAN+rVV10", "starting_structure": "a calculated one from the Alexandria database"}, "values": {"r²SCAN_gap_without_the_coupling_eV": 3.74, "r²SCAN_gap_with_the_coupling_eV": 3.64, "valence_top_at": "zone-boundary point k = (0, 0, 0.5)", "conduction_bottom_at": "zone-boundary point k = (0, 0, 0.5)", "valence_spin_splitting_meV": 0, "valence_spin_splitting_coefficient_α_eV_Å": 0, "conduction_spin_splitting_meV": 0, "conduction_spin_splitting_coefficient_α_eV_Å": 0}, "ground_state": {"method": "r²SCAN+rVV10", "program": "dft", "energy_above_hull_meV_per_atom": 33, "magnetic_order": "none"}, "notes_on_the_results": {"notes": ["Without the coupling, neither edge is a threefold level that lies clear of the other bands, so no split-off energy is given."]}, "run_times": {"this_property": ["r²SCAN single point, 2 runs (8 atoms): 12 s (32 k-points) and 19 s (120 k-points) on 4 vCPUs (Intel Xeon).", "r²SCAN single point with band energies, 2 runs (8 atoms, 32 k-points): 18 s (bands at 25 k-points) and 31 s (bands at 65 k-points) on 4 vCPUs (Intel Xeon).", "r²SCAN+SOC single point with band energies (8 atoms, 32 k-points, with a search for the band edges over many further k-points): 11 s on 16 vCPUs (Intel Xeon).", "Together these used 8.3 vCPU-minutes."]}}